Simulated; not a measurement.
{"formula": "BaCrO4", "space_group": "Pnma", "property": "relaxed structure and ground state", "method": {"name": "r²SCAN", "program": "VASP 6.6.1", "in_general": "The crystal is relaxed with density functional theory in VASP, a plane-wave PAW code, using r²SCAN, a meta-GGA functional, with spin. DFT starts from a learned potential's guess (PET-MAD or PET-OMat) where that lies near the starting structure, and from the starting structure too where the guess goes far. A few collinear magnetic orders are tried wherever a moment survives, and the relaxation keeps the starting symmetry unless such an order lowers it. All this is at 0 K, for perfectly ordered crystals, without zero-point energy, spin–orbit coupling, a Hubbard U or long-range dispersion forces. VASP gives the energies, forces and stresses, and our own optimiser moves the atoms and the cell, with the stress corrected for the finite cutoff."}, "structure": {"cell": {"a": 9.109, "b": 5.534, "c": 7.337}, "sites": [["Ba", "4c", 0.1836, 0.25, 0.1556], ["Cr", "4c", 0.0578, 0.25, 0.6939], ["O", "4c", 0.1818, 0.25, 0.5332], ["O", "4c", 0.3905, 0.25, 0.8852], ["O", "8d", 0.0815, 0.0091, 0.8222]], "relaxed_in": "r²SCAN", "starting_structure": "a calculated one from the Materials Project", "before_relaxation": {"space_group": "Pnma", "cell": {"a": 9.153, "b": 5.537, "c": 7.364}, "sites": [["Ba", "4c", 0.1839, 0.25, 0.1549], ["Cr", "4c", 0.0573, 0.25, 0.6943], ["O", "4c", 0.1804, 0.25, 0.5324], ["O", "4c", 0.3895, 0.25, 0.8832], ["O", "8d", 0.0817, 0.0083, 0.8226]]}}, "values": {"volume_Å3_per_atom": 15.41, "density_g_per_cm3": 4.55, "formation_energy_eV_per_atom": -2.592, "cohesive_energy_eV_per_atom": 5.38, "band_gap_eV": 3.23, "least_direct_gap_eV": 3.25, "magnetic_order": "none"}, "notes_on_the_results": {"notes": ["Relaxed BaCrO₄: space group Pnma, 24 atoms in the primitive cell, 15.41 Å³ per atom, 4.55 g/cm³", "Neighbours: Ba has 12 O at 2.74 to 3.31 Å. Cr has 4 O (2 at 1.63 and 2 at 1.65 Å) [CrO₄ tetrahedron]. O1 has 1 Cr at 1.63 Å and 3 Ba (1 at 2.77 and 2 at 3.16 Å). O2 has 1 Cr at 1.63 Å and 3 Ba (1 at 2.74 and 2 at 3.31 Å). O3 has 1 Cr at 1.65 Å and 3 Ba (1 at 2.81, 1 at 2.85 and 1 at 2.94 Å). The shortest Ba–Cr distance is 3.58 Å.", "Formation energy: −2.592 eV per atom, from bcc Ba (space group Im-3m), antiferromagnetic bcc Cr (space group Im-3m) and O₂ molecules.", "Magnetism: no moments survive from a start with parallel spins.", "Band gap (r²SCAN): 3.23 eV, indirect, from the zone-boundary point k = (0.5, 0, 0.5) to Γ. The least direct gap is 3.25 eV, at Γ. Here k is in the reciprocal axes of the conventional cell."]}, "run_times": {"this_calculation": ["VASP, r²SCAN single point (24 atoms, 18 k-points, spin-polarised, light settings): 11 min on 4 vCPUs (Intel Xeon).", "VASP, r²SCAN single point (24 atoms, 60 k-points): 5.0 min on 16 vCPUs (AMD EPYC).", "The learned potential PET-OMat, finite-difference Hessian to precondition DFT's relaxation (24 atoms): 11 s on 4 vCPUs (AMD EPYC).", "VASP, r²SCAN relaxation (24 atoms, 18 k-points, 6 steps): 13 min on 16 vCPUs (AMD EPYC).", "VASP, r²SCAN single point with band energies (24 atoms, 24 k-points, bands at 92 k-points): 14 min on 16 vCPUs (Intel Xeon).", "Together these used 9.2 vCPU-hours."]}}